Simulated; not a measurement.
{"formula": "Tl2Re3S6", "space_group": "C2/c", "property": "band gap", "method": {"name": "HSE06, without phonons or spin–orbit coupling, but for the values that name the coupling", "program": "dft", "known_error": "In our tests on 150 semiconductors to which it gave 1 to 4 eV, HSE06 missed the measured gap by 0.3 eV on average, and was up to about 1 eV too narrow in ionic ones."}, "notes": ["HSE06's band edges were sought on its k-mesh, at points where the ground state's bands lie at or near their edges, and where its own levels pointed to a narrower gap. So a place that symmetry doesn't fix is usually taken from those bands, and is only rough.", "The change that spin–orbit coupling makes to the gap is from HSE06 made self-consistent with it.", "HSE06's band edges weren't searched for again with the coupling, so its gap with that may really be narrower.", "In our tests on 16 gaps under 4 eV, HSE06 with the coupling was 0.2 eV narrower than measured on average, and it can be 1 eV narrower in an ionic crystal.", "Coordinates of k are in the reciprocal axes of the conventional cell."], "caution": "The crystal's structure or ground state is in some doubt; see the notes after the results.", "values": {"band_gap_eV": 1.86, "gap_type": "indirect", "valence_top_at": "zone-boundary point k = (1, 0, 0)", "conduction_bottom_at": "near k = (0, 0.31, 0)", "least_direct_gap_eV": 2.01, "least_direct_gap_at": "zone-boundary point k = (1, 0, 0)", "band_gap_with_spin_orbit_eV": 1.73, "least_direct_gap_with_spin_orbit_eV": 1.86}, "structure": {"cell": {"a": 16.83, "b": 9.721, "c": 11.889, "beta": 90.39}, "sites": [["Tl", "4e", 0, 0.09, 0.25], ["Tl", "4e", 0, 0.7008, 0.25], ["Tl", "8f", 0.1089, 0.2458, 0.4879], ["Re", "8f", 0.158, 0.3484, 0.0215], ["Re", "8f", 0.2073, 0.1726, 0.8709], ["Re", "8f", 0.209, 0.1076, 0.085], ["S", "8f", 0.0342, 0.4732, 0.0718], ["S", "8f", 0.0865, 0.1374, 0.978], ["S", "8f", 0.1471, 0.0788, 0.6969], ["S", "8f", 0.1636, 0.4023, 0.825], ["S", "8f", 0.1675, 0.2817, 0.2159], ["S", "8f", 0.2424, 0.4556, 0.5606]], "relaxed_in": "r²SCAN", "starting_structure": "a calculated one from the Materials Project"}, "ground_state": {"method": "r²SCAN", "program": "dft", "energy_above_hull_meV_per_atom": 0, "band_gap_eV": 1.45, "band_gap_with_spin_orbit_eV": 1.32, "magnetic_order": "none"}, "notes_on_the_results": {"notes": ["The remaining notes are on the crystal's structure and ground state.", "The ground state's band edges weren't searched for again with spin–orbit coupling, so its gap with that may be too wide."]}, "run_times": {"this_property": ["HSE06 single point with band energies, 2 runs (44 atoms): 39 s (6 k-points, bands at 2 k-points) and 57 s (9 k-points, bands at 7 k-points) on 32 vCPUs (AMD EPYC).", "HSE06+SOC single point with band energies (44 atoms, 6 k-points, bands at 2 k-points): 5.1 min on 32 vCPUs (AMD EPYC).", "Together these used 3.6 vCPU-hours."]}}